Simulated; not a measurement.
{"material": "amorphous SiO₂/largely crystalline HfO₂ with an oxide layer of 75% Mo and 25% Pb", "family": "dipole layers between amorphous silica and largely crystalline hafnia", "design": {"dopant": "Mo", "codopant": "Pb", "share": 25}, "added_cations_1e14_per_cm2": {"Mo": 5.44, "Pb": 1.81}, "method": "Learned potentials made this structure. NEP89 quenched the two films, and PET-MAD relaxed them, and then, with every mass set to 25 u, melted the middle of the stack at 5000 K, held it at 3200 K for 4.5 ps, cooled it to 1400 K in 9 ps and then to 100 K, and relaxed it. r²SCAN at 500 eV (PAW, Γ point, dipole correction) then relaxed it for up to 12 steps, towards 0.12 eV/Å. Atoms tagged 0 stayed where the potentials put them, and those tagged 2 moved as one body. The undoped stacks' and crystalline oxides' values were calculated beforehand in the DFT code, with the same PAW files. A threshold shift is the vacuum step of a blank, which is the same stack with a layer of HfO₂, less this stack's.", "check_against_measurements": "This method missed its check: for six elements, differences between mean shifts were 0.32 V off, where 0.25 was allowed and predicting no change gives 0.44. That supports a large change's direction, and not its size. The other quantities are unchecked. No measured shift was compared for Mo. No measured shift was compared for Pb.", "limits": "There is no silicon channel, gate metal or fixed charge, and the layer was put at the interface by hand. The potentials have no explicit long-range electrostatics. PET-MAD's energies favour large dipoles more than r²SCAN's do, so it probably exaggerates differences between layers. The slab's free faces can set its gap. The melt's height is fixed by an assumed volume for each oxide, which the added thickness mostly repeats.", "note": "This is one small glass. Its step scatters from glass to glass by 0.6 to 1.2 V, depending on the layer, so only the mean of many is a prediction. A state's shares are as the DFT code divides it among the atoms, and another division would give other shares.", "zero_of_the_shifts": "The blank only adds HfO₂ to HfO₂, which should shift nothing, yet its vacuum step lies 0.26 ± 0.05 V from that of the stack with no layer, for an unknown cause. So the zero of these shifts is unsure by about that much, and those from the blank were mostly more negative than the measured ones.", "threshold_shift_of_all_cells_V": {"mean": -0.467, "standard_error": 0.072, "cells": 124, "mean_from_the_stack_with_no_layer": -0.209}, "r2SCAN": {"vacuum_step_hafnia_less_silica_eV": -0.775, "slab_gap_eV": 1.388, "highest_filled_state_shares": {"Si": 0.0, "O": 0.95, "Hf": 0.04, "Mo": 0.0, "Pb": 0.0}, "lowest_empty_state_shares": {"Si": 0.0, "O": 0.4, "Hf": 0.0, "Mo": 0.59, "Pb": 0.0}, "threshold_shift_V": -1.157, "largest_force_left_eV_per_angstrom": 0.118, "dopants": {"Mo": {"effective_coordination_number": 3.76, "oxygen_bond_angstrom": 1.773, "share_of_its_oxygens_on_Si": 0.1, "share_of_its_oxygens_on_Hf": 0.33}, "Pb": {"effective_coordination_number": 2.95, "oxygen_bond_angstrom": 2.302, "share_of_its_oxygens_on_Si": 0.43, "share_of_its_oxygens_on_Hf": 0.57}}, "Si_O_Si_bridges": 46, "oxygens_on_one_Si": 4, "O_O_bonds": 0}, "structure_from_the_learned_potentials": {"cell_angstrom": [10.5, 10.5, 31.0], "elements": "Si O O O O Si Si O O O Si O Si O O Si Si O Si Si O O O O O O O Si O O Si O O O O O O O Si O Si Si O O Si O Si O O O O Si O O O O Si O O O Si O O Si O O Si O O Si Si Si O Hf Hf O O O O O O O O Hf O Hf O O O O O Hf O Hf O Hf O O O O O Hf Hf O O Hf Hf O O O O O Hf Hf O O O O Hf Hf O O O O Hf Hf O O O O Hf Hf O O Hf Hf O Hf Hf O O O Hf O O O O O Mo Pb Mo O O O O O O O O O O Mo O O O O Mo Pb O O Mo Mo", "tags": "0000010110110111001010101011001011000011011001010110110111100001101001002212221211111122212121211221211122121112221111221221121112222221122122111111111111111111111111111111", "positions_angstrom": [[2.89, 8.423, 6.032], [7.888, 6.806, 6.38], [8.286, 2.009, 7.359], [9.665, 8.575, 5.884], [4.387, 8.602, 5.457], [9.506, 1.458, 12.674], [6.776, 9.222, 8.914], [4.162, 3.359, 10.053], [0.421, 4.827, 13.197], [8.072, 8.752, 8.05], [0.164, 9.428, 12.345], [8.316, 4.265, 10.852], [1.938, 3.24, 7.099], [7.342, 10.498, 9.774], [8.378, 6.875, 10.828], [9.041, 5.528, 10.192], [1.843, 8.073, 8.573], [3.144, 2.26, 6.62], [8.25, 7.328, 12.386], [1.388, 6.0, 6.574], [6.21, 2.104, 10.787], [4.971, 0.527, 5.867], [1.633, 8.793, 12.614], [1.742, 9.541, 5.675], [9.389, 2.702, 13.714], [8.966, 5.626, 8.569], [0.122, 5.565, 10.633], [10.32, 3.895, 14.36], [0.643, 9.047, 8.032], [0.4, 2.81, 6.795], [0.502, 1.045, 10.288], [2.182, 4.626, 6.336], [6.768, 7.999, 12.529], [4.721, 5.36, 13.743], [7.006, 9.18, 5.622], [5.868, 2.868, 6.311], [1.496, 6.551, 8.106], [10.315, 5.756, 6.277], [2.572, 7.855, 11.668], [6.028, 8.287, 10.018], [8.16, 8.385, 6.456], [6.853, 0.679, 11.167], [8.008, 0.982, 12.262], [10.125, 0.452, 6.404], [8.85, 5.644, 6.945], [2.086, 1.472, 10.26], [0.329, 9.528, 6.494], [2.204, 8.17, 10.121], [4.987, 1.571, 8.371], [10.269, 2.017, 11.367], [1.44, 5.033, 17.209], [9.874, 1.693, 7.376], [0.218, 10.032, 10.816], [5.698, 10.234, 11.791], [2.157, 7.042, 5.597], [9.482, 8.371, 12.606], [5.636, 8.62, 11.568], [1.999, 3.844, 11.346], [2.232, 6.324, 12.02], [5.635, 9.435, 7.787], [4.702, 1.822, 6.778], [6.578, 3.609, 8.673], [3.113, 8.473, 7.649], [1.158, 5.142, 11.784], [10.356, 0.224, 13.292], [1.97, 3.516, 8.684], [2.575, 3.032, 10.093], [10.328, 1.296, 8.861], [8.047, 4.34, 6.481], [5.498, 2.679, 9.457], [7.188, 3.207, 7.203], [5.518, 9.542, 6.174], [3.484, 2.13, 23.715], [10.483, 0.66, 25.108], [1.783, 7.424, 20.302], [6.979, 2.13, 23.72], [5.228, 4.617, 25.485], [5.234, 7.058, 25.536], [5.143, 8.761, 21.89], [5.235, 9.867, 25.482], [8.611, 6.017, 21.52], [10.446, 6.606, 19.934], [8.862, 8.748, 21.644], [3.494, 10.207, 21.378], [0.724, 9.211, 19.751], [10.411, 5.039, 21.432], [10.48, 4.658, 23.528], [10.478, 7.381, 23.723], [10.489, 9.909, 23.524], [0.521, 0.079, 17.258], [1.736, 9.864, 25.479], [5.175, 7.423, 20.223], [3.481, 4.658, 23.53], [3.537, 4.82, 21.43], [10.481, 2.132, 23.722], [6.897, 4.779, 21.38], [1.761, 8.744, 21.914], [3.482, 7.379, 23.726], [8.729, 4.617, 25.484], [8.782, 3.507, 21.886], [6.986, 7.377, 23.717], [1.709, 2.38, 20.23], [8.5, 7.398, 19.932], [3.424, 3.474, 19.925], [1.736, 1.806, 25.532], [3.484, 0.66, 25.107], [2.04, 9.932, 18.386], [8.728, 7.062, 25.543], [1.974, 2.538, 17.837], [5.235, 3.552, 21.911], [8.526, 0.787, 21.288], [3.488, 9.904, 23.525], [6.982, 5.911, 25.112], [8.73, 3.247, 24.01], [1.792, 0.846, 21.721], [6.826, 6.232, 19.801], [3.44, 8.844, 19.85], [1.72, 3.514, 21.9], [6.98, 0.662, 25.111], [8.731, 8.497, 24.008], [5.308, 0.696, 21.011], [1.729, 4.614, 25.484], [8.736, 9.87, 25.476], [1.129, 3.247, 15.107], [8.893, 2.409, 20.102], [1.731, 8.495, 24.008], [8.539, 6.266, 17.693], [0.079, 1.154, 19.89], [2.886, 6.688, 15.532], [5.229, 1.81, 25.538], [5.231, 3.25, 24.01], [5.234, 8.495, 24.009], [1.725, 7.056, 25.538], [6.982, 9.907, 23.527], [10.477, 5.91, 25.114], [6.933, 10.046, 21.437], [0.012, 3.692, 19.901], [1.732, 3.248, 24.008], [3.479, 5.909, 25.115], [1.716, 5.992, 21.722], [8.73, 1.81, 25.537], [6.983, 4.655, 23.529], [0.037, 10.212, 21.373], [2.955, 0.794, 19.514], [4.147, 8.107, 11.926], [8.404, 1.36, 18.315], [6.532, 5.528, 15.8], [7.946, 7.817, 15.571], [5.024, 8.798, 16.761], [5.219, 2.22, 19.241], [2.529, 3.143, 16.322], [5.228, 6.043, 21.701], [7.132, 3.402, 19.87], [1.791, 7.763, 17.999], [8.624, 10.437, 15.891], [10.438, 6.978, 15.818], [6.21, 9.974, 17.034], [3.438, 9.633, 16.885], [8.894, 8.918, 18.328], [3.46, 6.281, 19.91], [5.176, 7.747, 15.23], [1.47, 6.643, 16.627], [6.832, 8.763, 19.947], [5.105, 7.565, 17.999], [9.35, 4.605, 15.412], [3.938, 4.456, 16.314], [4.792, 5.849, 15.338], [7.28, 4.166, 12.722], [8.273, 6.086, 13.424], [3.44, 1.873, 15.697], [9.192, 10.452, 17.474], [8.41, 6.252, 15.974]]}, "structure_after_r2SCAN": {"cell_angstrom": [10.5, 10.5, 31.0], "elements": "Si O O O O Si Si O O O Si O Si O O Si Si O Si Si O O O O O O O Si O O Si O O O O O O O Si O Si Si O O Si O Si O O O O Si O O O O Si O O O Si O O Si O O Si O O Si Si Si O Hf Hf O O O O O O O O Hf O Hf O O O O O Hf O Hf O Hf O O O O O Hf Hf O O Hf Hf O O O O O Hf Hf O O O O Hf Hf O O O O Hf Hf O O O O Hf Hf O O Hf Hf O Hf Hf O O O Hf O O O O O Mo Pb Mo O O O O O O O O O O Mo O O O O Mo Pb O O Mo Mo", "tags": "0000010110110111001010101011001011000011011001010110110111100001101001002212221211111122212121211221211122121112221111221221121112222221122122111111111111111111111111111111", "positions_angstrom": [[2.89, 8.423, 6.032], [7.888, 6.806, 6.38], [8.286, 2.009, 7.359], [9.665, 8.575, 5.884], [4.387, 8.602, 5.457], [9.524, 1.498, 12.66], [6.776, 9.222, 8.914], [4.172, 3.372, 10.042], [0.435, 4.87, 13.158], [8.072, 8.752, 8.05], [0.186, 9.481, 12.346], [8.318, 4.308, 10.858], [1.938, 3.24, 7.099], [7.339, 10.502, 9.769], [8.438, 6.922, 10.809], [9.064, 5.553, 10.186], [1.843, 8.073, 8.573], [3.144, 2.26, 6.62], [8.284, 7.381, 12.361], [1.388, 6.0, 6.574], [6.211, 2.11, 10.786], [4.971, 0.527, 5.867], [1.644, 8.822, 12.611], [1.742, 9.541, 5.675], [9.373, 2.763, 13.67], [8.966, 5.626, 8.569], [0.15, 5.562, 10.597], [10.34, 3.93, 14.317], [0.643, 9.047, 8.032], [0.4, 2.81, 6.795], [0.515, 1.07, 10.283], [2.182, 4.626, 6.336], [6.782, 7.993, 12.499], [4.871, 5.536, 13.472], [7.006, 9.18, 5.622], [5.868, 2.868, 6.311], [1.496, 6.551, 8.106], [10.315, 5.756, 6.277], [2.578, 7.884, 11.663], [6.026, 8.292, 10.016], [8.16, 8.385, 6.456], [6.867, 0.691, 11.162], [8.037, 0.996, 12.237], [10.125, 0.452, 6.404], [8.85, 5.644, 6.945], [2.102, 1.483, 10.259], [0.329, 9.528, 6.494], [2.203, 8.188, 10.118], [4.987, 1.571, 8.371], [10.281, 2.057, 11.347], [1.53, 5.226, 16.845], [9.874, 1.693, 7.376], [0.232, 10.063, 10.813], [5.724, 10.244, 11.802], [2.157, 7.042, 5.597], [9.482, 8.45, 12.597], [5.642, 8.634, 11.564], [2.03, 3.864, 11.34], [2.246, 6.352, 12.005], [5.635, 9.435, 7.787], [4.702, 1.822, 6.778], [6.578, 3.609, 8.673], [3.113, 8.473, 7.649], [1.182, 5.163, 11.756], [10.407, 0.29, 13.277], [1.97, 3.516, 8.684], [2.589, 3.042, 10.088], [10.328, 1.296, 8.861], [8.047, 4.34, 6.481], [5.501, 2.681, 9.453], [7.188, 3.207, 7.203], [5.518, 9.542, 6.174], [3.644, 2.323, 23.496], [10.644, 0.853, 24.89], [1.941, 7.593, 20.084], [7.14, 2.322, 23.501], [5.389, 4.81, 25.266], [5.395, 7.251, 25.317], [5.289, 8.953, 21.662], [5.396, 10.06, 25.263], [8.771, 6.219, 21.327], [10.596, 6.791, 19.71], [9.024, 8.946, 21.431], [3.645, 10.384, 21.165], [0.902, 9.394, 19.527], [10.57, 5.224, 21.22], [10.641, 4.85, 23.309], [10.638, 7.574, 23.504], [10.649, 10.102, 23.305], [0.711, 0.295, 17.044], [1.896, 10.057, 25.26], [5.338, 7.613, 20.002], [3.641, 4.851, 23.311], [3.7, 5.011, 21.215], [10.642, 2.325, 23.503], [7.057, 4.969, 21.162], [1.927, 8.932, 21.686], [3.642, 7.572, 23.507], [8.89, 4.81, 25.265], [8.946, 3.701, 21.655], [7.146, 7.57, 23.498], [1.86, 2.57, 20.027], [8.661, 7.609, 19.772], [3.586, 3.649, 19.722], [1.896, 1.998, 25.313], [3.645, 0.852, 24.888], [2.214, 10.107, 18.181], [8.888, 7.254, 25.324], [2.098, 2.784, 17.685], [5.399, 3.748, 21.677], [8.662, 0.981, 21.048], [3.648, 10.096, 23.306], [7.142, 6.104, 24.893], [8.89, 3.44, 23.792], [1.953, 1.033, 21.51], [6.999, 6.428, 19.586], [3.587, 9.022, 19.609], [1.867, 3.715, 21.68], [7.141, 0.855, 24.892], [8.892, 8.69, 23.789], [5.455, 0.883, 20.79], [1.89, 4.806, 25.265], [8.896, 10.063, 25.257], [1.147, 3.221, 14.993], [9.049, 2.602, 19.876], [1.891, 8.688, 23.789], [8.622, 6.462, 17.448], [0.232, 1.338, 19.682], [2.966, 6.902, 15.217], [5.39, 2.003, 25.319], [5.391, 3.442, 23.791], [5.395, 8.688, 23.79], [1.886, 7.249, 25.319], [7.142, 10.1, 23.308], [10.637, 6.102, 24.895], [7.076, 10.248, 21.227], [0.172, 3.883, 19.677], [1.893, 3.44, 23.789], [3.639, 6.102, 24.896], [1.873, 6.191, 21.502], [8.89, 2.003, 25.318], [7.143, 4.848, 23.31], [0.205, 10.396, 21.158], [3.095, 0.976, 19.288], [4.15, 8.144, 11.921], [8.581, 1.561, 18.075], [6.583, 5.666, 15.594], [7.969, 7.974, 15.336], [5.18, 8.993, 16.518], [5.378, 2.413, 19.02], [2.612, 3.298, 16.133], [5.389, 6.242, 21.476], [7.287, 3.587, 19.646], [1.899, 7.912, 17.712], [8.821, 10.588, 15.69], [10.49, 7.167, 15.526], [6.348, 10.187, 16.745], [3.593, 9.8, 16.651], [9.083, 9.122, 18.145], [3.622, 6.461, 19.684], [5.272, 7.905, 14.984], [1.551, 6.854, 16.309], [6.988, 8.961, 19.736], [5.282, 7.785, 17.774], [9.403, 4.696, 15.355], [4.0, 4.655, 15.996], [4.891, 6.035, 15.076], [7.289, 4.193, 12.728], [8.343, 6.141, 13.4], [3.563, 2.03, 15.568], [9.386, 10.645, 17.274], [8.491, 6.42, 15.743]]}, "run_times": ["melt and quench of 2 cells with the learned potential PET-MAD, 64 runs (172 atoms): 2,298 to 9,386 s each on 4 vCPUs (AMD EPYC, Intel Xeon).", "r²SCAN relaxation, 128 runs (172 atoms): 112 to 1,208 s each on 16 vCPUs (AMD EPYC, Intel Xeon).", "HSE06 single point, 4 runs (172 atoms): 526 to 946 s each on 16 vCPUs (AMD EPYC, Intel Xeon)."]}